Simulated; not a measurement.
{"formula": "ZnS", "space_group": "P6_3mc", "property": "surface energy and band edges", "of": {"face": "(2 1 -3 0)", "termination": "half a plane of Zn2S2, with Zn3S3 at 0.42 Å beneath it as cut"}, "method": {"name": "r²SCAN on a slab", "program": "dft", "known_error": "In our r²SCAN tests on ten faces, ionisation energies were 0.8 eV too low on average and up to 1.7 (MgO and ZnO), and seven faces' affinities 0.4 eV off on average and up to 1.2; the surface energy is untested."}, "notes": ["The band edges are the crystal's own, and leave out the face's states in the gap.", "The cut leaves half of one plane on each side, and a face that ends in a whole plane can have very different values.", "The cut breaks 10.4 Zn–S (2.33 Å) bonds per nm², for the two new faces together.", "The slab is bare and stoichiometric. A learned potential (PET-OMat) chose its cut and starting positions, from which r²SCAN relaxed it, with its middle held. A reconstruction may have been missed.", "The remaining notes are on the crystal's structure and ground state.", "The gap in r²SCAN is typically 20 to 30% too narrow, by our tests."], "caution": "Some of these results are doubtful; see the notes after them.", "structure": {"cell": {"a": 3.81, "c": 24.913}, "sites": [["Zn", "2a", 0, 0, 0], ["Zn", "2b", "1/3", "2/3", 0.1249], ["Zn", "2b", "1/3", "2/3", 0.3751], ["Zn", "2b", "1/3", "2/3", 0.75], ["S", "2a", 0, 0, 0.0937], ["S", "2b", "1/3", "2/3", 0.2186], ["S", "2b", "1/3", "2/3", 0.4688], ["S", "2b", "1/3", "2/3", 0.8438]], "relaxed_in": "r²SCAN", "starting_structure": "a measured one from the Crystallography Open Database", "slab": {"atoms": 224, "thickness_A": 17.5, "surface_cell": {"a": 10.08, "b": 24.91, "gamma": 90.0}}}, "values": {"surface_energy_J_per_m2": 0.67, "ionisation_energy_eV": 6.43, "electron_affinity_eV": 3.71, "gap_at_face_eV": 1.75, "filled_surface_states_above_valence_top_eV": 0.97, "tensile_surface_stress_averaged_over_directions_N_per_m": 0.0, "outer_atoms_move_out_from_slab_middle_A": {"Zn": -0.35, "S": 0.18}}, "measured": ["Measured on ZnS (cubic, F-43m): electron affinity 3.9 eV (298 K).", "Measured on ZnS (zincblende, F-43m): electron affinity 3.9 eV.", "Measured on ZnS (phase not stated): ionisation energy 7.6 eV.", "Measured on ZnS (phase not stated): ionisation energy 7.5 eV (photothreshold)."], "ground_state": {"method": "r²SCAN", "program": "dft", "energy_above_hull_meV_per_atom": 0, "magnetic_order": "none"}, "notes_on_the_results": {"notes": ["Relaxing moves Zn atoms by up to 1.0 Å, so the values are of a face that has rearranged, and may no longer end as it was cut.", "A calculation of the band edges in HSE06 failed.", "Another cut of this face gives 0.64 J/m²."]}, "run_times": {"this_property": ["The learned potential PET-OMat, first guess at the structure, which DFT may not use (16 atoms): 11 s on 4 vCPUs (AMD EPYC).", "The learned potential PET-OMat, screening and relaxations of candidate slabs, 5 runs: from 10 s (at most 128 atoms) to 5.0 min (at most 128 atoms, 12 faces) on 16 vCPUs, summing to 12 min.", "r²SCAN relaxation in a fixed cell (96 atoms, 3 k-points, cell with vacuum, 3 steps): 90 s on 4 vCPUs (AMD EPYC 9R45).", "r²SCAN relaxation in a fixed cell, 9 runs (cell with vacuum): from 39 s (64 atoms, 5 k-points, 5 steps) to 4.0 min (224 atoms, 2 k-points, 6 steps) on 16 vCPUs (AMD EPYC), summing to 17 min.", "r²SCAN single point, 5 runs: from 11 s (16 atoms, 40 k-points) to 4.3 min (96 atoms, 4 k-points, cell with vacuum) on 4 vCPUs, summing to 6.0 min.", "r²SCAN single point, 17 runs: from 23 s (96 atoms, 2 k-points, cell with vacuum) to 4.8 min (96 atoms, 45 k-points, cell with vacuum) on 16 vCPUs (AMD EPYC), summing to 26 min.", "r²SCAN single point with band energies, 5 runs (cell with vacuum): from 3.7 min (96 atoms, 16 k-points, bands at 15 k-points) to 17 min (224 atoms, 2 k-points, bands at 9 k-points) on 16 vCPUs (AMD EPYC), summing to 40 min.", "r²SCAN single point with band energies (16 atoms, 36 k-points, bands at 1 k-point): 7 s on 4 vCPUs (Intel Xeon).", "HSE06 single point (16 atoms, 36 k-points): 21 s on 16 vCPUs (AMD EPYC).", "HSE06 single point (96 atoms, 2 k-points, cell with vacuum): 16 min on 32 vCPUs (AMD EPYC).", "HSE06 single point, 2 runs (64 atoms, 5 k-points, cell with vacuum): 47 to 48 min each on 16 vCPUs (AMD EPYC).", "HSE06 single point, out of memory, 2 runs (144 atoms, 2 k-points, cell with vacuum): 76 to 99 s each on 16 vCPUs (AMD EPYC).", "Together these used 61 vCPU-hours.", "These runs were for 5 cuts of its faces together."]}}